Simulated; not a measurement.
{"formula": "SrSiO3", "space_group": "C2/c", "property": "point defect", "of": {"defect": "N on O's site", "site": ["O", "8f", 0.1067, 0.3105, 0.7482]}, "method": {"name": "r²SCAN supercell at one k-point, searched from several starting structures in PBEsol, relaxed in VASP, given its energies by single points in our DFT code, corrected for its size, and set against HSE06's band edges", "program": "VASP 6.6.1 for the supercells' structures, with our DFT code for their energies, our DFT code for the band edges and the permittivity, and pydefect 0.10.1 for the correction", "known_error": "Twenty-four acceptors' levels were 0.26 eV from measured ones on average, and mostly too deep; formation energies were 0.5 eV off for Schottky and Frenkel pairs, nearly all in halides, and a like calculation of neutral oxygen vacancies was 0.8 eV off. All those tests but the oxygen vacancies' had VASP's energies for the supercells, and not our DFT code's. The cells weren't relaxed again in our DFT code, which would usually change the energies only slightly. A capture's relaxation and emission peak are more sensitive to that."}, "notes": ["The remaining notes are on the crystal's structure and ground state.", "The gap in r²SCAN is typically 20 to 30% too narrow, by our tests."], "caution": "Some of these results are doubtful; see the notes after them.", "values": {"host_band_gap_eV": 6.42, "stable_charges": [0, -1], "further_charges_may_be_stable": true, "transition_levels": [{"charges": "0/-1", "above_valence_band_eV": 2.47, "below_conduction_band_eV": 3.95}], "formation_energy_with_fermi_level_at_valence_band_top_eV": {"0": 2.29, "-1": 4.77}, "formation_energy_with_fermi_level_in_mid_gap_eV": 1.56, "growth_for_these_energies": {"favours_the_defect": "most", "chemical_potentials_from_elements_at_0_K_eV": {"N": -1.03, "O": -4.01}, "in_equilibrium_with": ["N₂ gas at 1000 K and 1 bar", "solid Sr₂SiO₄ from the Materials Project", "solid Si₃N₄ from the Materials Project"]}, "unpaired_electrons": {"0": 1, "-1": 0}, "capture_of_a_carrier": {"charge_before": 0, "captures": "electron", "zero_phonon_line_eV": 3.95, "relaxation_energy_eV": null, "mean_phonon_energy_meV": null, "huang_rhys_factor": null, "classical_barrier_to_nonradiative_capture_eV": null, "emission_peak_if_radiative_eV": null, "emission_width_at_300_K_eV": null}}, "structure": {"cell": {"a": 12.346, "b": 7.152, "c": 10.892, "beta": 111.61}, "sites": [["Sr", "4c", 0.25, 0.25, 0], ["Sr", "8f", 0.0869, 0.2404, 0.4991], ["Si", "4e", 0, 0.8316, 0.25], ["Si", "8f", 0.1239, 0.4579, 0.2463], ["O", "4e", 0, 0.3686, 0.25], ["O", "8f", 0.0472, 0.0654, 0.8892], ["O", "8f", 0.1067, 0.3105, 0.7482], ["O", "8f", 0.127, 0.4079, 0.105], ["O", "8f", 0.2224, 0.4059, 0.3846]], "relaxed_in": "r²SCAN", "starting_structure": "a measured one from the Crystallography Open Database"}, "ground_state": {"method": "r²SCAN", "program": "our DFT code", "energy_above_hull_meV_per_atom": 0, "magnetic_order": "none"}, "notes_on_the_results": {"notes": ["Charges from +1 to −1 were calculated, in a supercell of 90 atoms whose images lie 10.9 Å apart. There, at one mean-value k-point, away from Γ, VASP relaxed nine defect structures with PBEsol, and then, with r²SCAN, the best at each charge that the defect held. A relaxation stops, often at its first step in the second functional, once it is predicted to gain under 4 meV more in the first or 8 meV in the second, and that gain is counted. One that runs out of steps may have up to 50 meV left. The size correction (after Kumagai and Oba) uses a static permittivity of 6.4 to 7.6 by axis. Of three sites it is on the one that is lowest at a charge of −1, by 1.09 and 1.10 eV in PBEsol. Its other charges were started only there, and on another site its levels may differ. Of the five sites that O has, only three were calculated.", "Aligned by the mean electrostatic potential, HSE06's valence-band top lies 0.80 eV below r²SCAN's, and its conduction-band bottom 0.29 eV above r²SCAN's, whose gap is 5.32 eV with the supercell's settings. Unless it is said below, a deep level stays put while those edges move, so its depth changes by that edge's shift.", "The formation energies and levels are from single points in our DFT code with r²SCAN, at the same k-point, on the structures that VASP relaxed: the perfect cell's and the defect's at charges of +1, 0 and −1. The elements' energies are our DFT code's too, as the chemical potentials are. The structures, the spins, the orbitals that decide which states count and the relaxation that follows a capture are VASP's. So are r²SCAN's own gap and band edges above.", "At a charge of −1, it has 2 Si at 1.67 Å, where O had 2 Si at 1.67 Å. At a charge of 0, with one unpaired electron and 62% of the atoms' spin on one N, it has 2 Si at 1.72 Å, where O had 2 Si at 1.67 Å. At a charge of +1, it has 2 Si at 1.71 Å, where O had 2 Si at 1.67 Å.", "At a charge of 0 the defect can capture an electron from the conduction-band bottom, which frees 3.95 eV. The energy that the atoms then give to phonons is too sensitive to the small forces that were left on the initial structure, so it isn't given, and nor is what follows from it. Any error in HSE06's gap passes into these energies.", "At a charge of +1, but for the move of the valence-band top to HSE06's, holes are bound hardly more deeply than in the perfect crystal, if at all, and may lie on the host. So that charge isn't counted. Whether a charge more positive than 0 is stable isn't known, since that turns on an energy that this method can't give.", "These numbers aren't settled, and are only for information. With the Fermi level at the valence-band top, the formation energy came out at 1.88 eV at a charge of +1. Counted from the valence-band top, the runs put the level (+1/0) at 0.42 eV.", "N₂ and O₂ are taken as no richer than at 1000 K and 1 bar, and all else is at 0 K. With the Fermi level less than 1.65 eV below the conduction-band bottom its energy is below zero, so it would form until it had pushed the Fermi level back.", "Only the nearest neighbours are listed, so longer bonds may be left out. HSE06 often makes so wide a gap too narrow, by a few tenths of an eV or, in the widest, by over 2 eV, so levels may lie further from one edge or both than is given, and one just inside the true gap may be missed. The edges' error also passes into the formation energies of charged states, and of those with a shallow or localised carrier."]}, "run_times": {"this_property": ["Our DFT code, r²SCAN single point, 5 runs: from 13 s (30 atoms, 24 k-points) to 70 s (90 atoms, 1 k-point, spin-polarised) on 4 vCPUs, summing to 3.3 min.", "Our DFT code, HSE06 single point with band energies (30 atoms, 15 k-points, bands at 1 k-point): 87 s on 16 vCPUs (AMD EPYC).", "Our DFT code, r²SCAN single point with band energies (30 atoms, 48 k-points, bands at 4 k-points): 8 s on 16 vCPUs (AMD EPYC).", "Our DFT code, r²SCAN DFPT Γ-point phonons, permittivity and Born charges with their ground state (30 atoms, 24 k-points, further k-points of its own for the field's response): 66 s on 16 vCPUs (AMD EPYC).", "pydefect, finite-size charge corrections, 10 runs: 2 to 3 s each on 4 vCPUs (Intel Xeon), summing to 24 s.", "Its runs, timed or not, include those on the perfect crystal, and any on an element, but not those behind its hull of competing phases."]}}